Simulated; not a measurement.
{"formula": "Hf2Ir5Sn", "space_group": "Pbam", "property": "electric field gradients and quadrupole couplings", "method": {"name": "r²SCAN", "program": "dft", "known_error": "These runs use's own PAW data, which differ from the ground state's."}, "notes": ["The gradients are for atoms at rest. Vzz is the tensor's principal value of largest size. A coupling is the size of eQVzz/h, for the isotope's tabulated quadrupole moment Q (Stone, IAEA, INDC(NDS)-0833, 2021). A site's number counts its element's sites in the structure's order.", "Spin–orbit coupling is left out, which can move the gradients at and beside Hf, Ir and Sn. In our tests it moved some heavy elements' by next to nothing, and Bi's in Bi₂Se₃ by over half."], "caution": "Some of these results are doubtful; see the notes after them.", "structure": {"cell": {"a": 5.628, "b": 11.167, "c": 4.094}, "sites": [["Hf", "4g", 0.199, 0.1382, 0], ["Ir", "2b", 0, 0, 0.5], ["Ir", "4g", 0.218, 0.3805, 0], ["Ir", "4h", 0.0407, 0.751, 0.5], ["Sn", "2d", 0, 0.5, 0.5]], "relaxed_in": "r²SCAN", "starting_structure": "a guess, made by putting other elements into another crystal's structure, and relaxing or resizing it with learned potentials"}, "values": {"sites": {"Hf": {"Vzz_1e21_V_per_m2": -7.12, "asymmetry": 0.36, "isotope": "177Hf", "quadrupole_coupling_size_MHz": 580, "highest_NQR_line_MHz": 123}, "Ir1": {"Vzz_1e21_V_per_m2": 12.2, "asymmetry": 0.14, "Vzz_axis": "at 70° to its shortest bond (to Ir)", "isotope": "191Ir", "quadrupole_coupling_size_MHz": 241, "highest_NQR_line_MHz": 121}, "Ir2": {"Vzz_1e21_V_per_m2": 11.2, "asymmetry": 0.34, "Vzz_axis": "at 46° to its shortest bond (to Hf)", "isotope": "191Ir", "quadrupole_coupling_size_MHz": 220, "highest_NQR_line_MHz": 112}, "Ir3": {"Vzz_1e21_V_per_m2": -4.47, "asymmetry": 0.2, "Vzz_axis": "towards a neighbouring Ir", "isotope": "191Ir", "quadrupole_coupling_size_MHz": 88.2, "highest_NQR_line_MHz": 44.4}, "Sn": {"Vzz_1e21_V_per_m2": -5.53, "asymmetry": 0.98}}}, "ground_state": {"method": "r²SCAN", "program": "dft", "energy_above_hull_meV_per_atom": 0, "magnetic_order": "none"}, "notes_on_the_results": {"notes": ["By Löwdin's projections in the DFT code, Ir1's d orbitals hold 8.06 electrons, and dxy + dx²−y² − (dxz + dyz)/2 − dz² is −0.13, with z along the axis of Vzz; Ir2's d orbitals hold 8.06 electrons, and dxy + dx²−y² − (dxz + dyz)/2 − dz² is −0.06, with z along the axis of Vzz; Ir3's d orbitals hold 8.00 electrons, and dxy + dx²−y² − (dxz + dyz)/2 − dz² is +0.05, with z along the axis of Vzz. These counts move charge from anions to cations, so they compare only between sites with like neighbours, and to about 0.03 electron. A positive imbalance makes Vzz more positive, but uneven p orbitals, which aren't counted, often outweigh it.", "The gradient at Ir1, Ir2 and Ir3 is less sure than the known error says.", "At Hf and Sn, a coarser mesh of k-points may change the gradient by up to a quarter, or by 0.04 × 10²¹ V/m² where it is small.", "Where the asymmetry is near 1, Vzz's sign and axis say little."]}, "run_times": {"this_property": ["r²SCAN single point with electric field gradients (16 atoms, 704 k-points): 3.4 min on 4 vCPUs (Intel Xeon).", "r²SCAN single point with electric field gradients on a coarser k-mesh as a check (16 atoms, 378 k-points): 2.6 min on 4 vCPUs (Intel Xeon).", "r²SCAN single point (16 atoms, 378 k-points): 26 s on 16 vCPUs (AMD EPYC).", "Together these used 31 vCPU-minutes."]}}